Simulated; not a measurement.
{"formula": "LaCuSn", "space_group": "F-43m", "property": "plasma frequency and Fermi velocity", "method": {"name": "r²SCAN", "program": "The DFT code and BoltzTraP2 26.3.1", "known_error": "In our tests on 28 metals, its plasma frequencies missed the measured ones by 13% in the median and were mostly too high, most of all in the magnets Fe and FeSn, at 1.7 and 2.6 times the measured."}, "notes": ["BoltzTraP2 interpolated the bands from 220 irreducible k-points. The sums over the Fermi surface are at 300 K, without spin–orbit coupling. The plasma frequency is Drude's, unscreened. All electrons are taken to have one mean free path λ, which isn't calculated. Correlations that make electrons heavier are left out."], "caution": "Some of these results are doubtful; see the notes after them.", "values": {"plasma_frequency_eV": 0.7, "rms_fermi_velocity_1e5_m_per_s": 2.73, "resistivity_times_mean_free_path_1e-16_ohm_m2": 295}, "structure": {"cell": {"a": 6.731}, "sites": [["La", "4a", 0, 0, 0], ["Cu", "4c", 0.25, 0.25, 0.25], ["Sn", "4b", 0.5, 0.5, 0.5]], "relaxed_in": "r²SCAN", "starting_structure": "a calculated one from the Open Quantum Materials Database"}, "ground_state": {"method": "r²SCAN", "program": "dft", "energy_above_hull_meV_per_atom": 10, "magnetic_order": "none"}, "notes_on_the_results": {"notes": ["On their own k-mesh, these sums have 0.064 states per eV and atom at the Fermi level.", "In this method it has few carriers, whose number rests on a slight overlap of the bands, so these figures are only rough.", "The remaining notes are on the crystal's structure and ground state.", "The crystal lies 10 meV per atom above another structure of this formula, one from the Materials Project in space group P6_3/mmc.", "The ground state's bands, in r²SCAN, touch or overlap only slightly, and that functional can close a real gap."]}, "run_times": {"this_property": ["r²SCAN single point with band energies, 5 runs (3 atoms, 8×8×8 k-mesh): from 9 s (bands at 45 k-points) to 17 s (bands at 320 k-points) on 4 vCPUs (Intel Xeon), summing to 69 s.", "BoltzTraP2, band interpolation and Boltzmann transport, 3 runs (3 atoms, 4 bands): from 3 s (45 irreducible k-points) to 4 s (220 irreducible k-points) on 4 vCPUs (AMD EPYC), summing to 11 s.", "Together these used 5.3 vCPU-minutes."]}}